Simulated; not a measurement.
{"formula": "Ta3Te2", "space_group": "I4/mmm", "property": "surface energy and work function", "of": {"face": "(0 0 1)", "termination": "Te, with Ta at 1.52 Å beneath it as cut"}, "method": {"name": "r²SCAN+rVV10 on a slab", "program": "dft", "known_error": "In our r²SCAN tests, work functions were 0.2 eV too low on average and up to 0.7 (37 faces of 16 crystals), and five elements' mean surface energies within 21% of measurement; compounds' are untested."}, "notes": ["The surface stress is rough: in our test on one face of a metal, it went from 0.8 to 1.9 N/m with the mesh and the thickness.", "Layers, chains or molecules can stay where the learned potential left them, with forces under the limit, so the outer atoms' moves are unsure.", "The cut breaks no bond between nearest neighbours.", "The slab is bare and stoichiometric. A learned potential (PET-OMat) chose its cut and starting positions, from which r²SCAN+rVV10 relaxed it. A reconstruction may have been missed, and no other thickness was tried.", "The values leave out spin–orbit coupling."], "values": {"surface_energy_J_per_m2": 0.25, "cleavage_energy_meV_per_A2": 31.4, "work_function_eV": 3.77, "tensile_surface_stress_averaged_over_directions_N_per_m": 0.0, "outer_atoms_move_out_from_slab_middle_A": {"Te": 0.01}}, "structure": {"cell": {"a": 3.475, "c": 18.498}, "sites": [["Ta", "2a", 0, 0, 0], ["Ta", "4e", 0, 0, 0.4196], ["Te", "4e", 0, 0, 0.1625]], "relaxed_in": "r²SCAN+rVV10", "starting_structure": "a calculated one from the Alexandria database", "slab": {"atoms": 10, "thickness_A": 18.5, "surface_cell": {"a": 3.48, "b": 3.48, "gamma": 90.0}}}, "ground_state": {"method": "r²SCAN+rVV10", "program": "dft", "energy_above_hull_meV_per_atom": 16, "magnetic_order": "none"}, "run_times": {"this_property": ["The learned potential PET-OMat, first guess at the structure, which DFT may not use (5 atoms): 11 s on 4 vCPUs (AMD EPYC).", "The learned potential PET-OMat, screening and relaxations of candidate slabs (at most 112 atoms, 13 faces): 2.4 min on 16 vCPUs (AMD EPYC).", "r²SCAN+rVV10 relaxation in a fixed cell (10 atoms, 121 k-points, cell with vacuum, 3 steps): 30 s on 4 vCPUs (Intel Xeon Platinum 8259CL).", "r²SCAN+rVV10 single point, 2 runs: 14 s (10 atoms, 256 k-points, cell with vacuum) and 25 s (5 atoms, 2,048 k-points) on 4 vCPUs (Intel Xeon 6975P-C).", "Together these used 44 vCPU-minutes."]}}